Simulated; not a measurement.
{"formula": "YScCu2Si2", "space_group": "P-3m1", "property": "relaxed structure and formation energy", "method": {"name": "r²SCAN", "program": "dft", "known_error": "On alloys and other crystals with few anions or none in our tests, it missed measured formation enthalpies by 0.05 eV per atom and volumes by 1.5% on average. Its competing phases and elements may have used any of our builds. Put on one zero, their energies agreed within 0.13 meV per atom in nine of ten, but about one magnetic run in fifty ended in another state."}, "notes": ["A learned potential took the relaxation's first steps, and DFT finished it. No distortion of lower symmetry was looked for, except any that an order of spins or orbitals brings, so the crystal may be unstable against one.", "The hull is built from a list of measured and predicted phases of these elements, in the same method. Most of those were relaxed by a learned potential and then loosely by DFT, which in a few left the potential's cell as it was.", "In our tests the cohesive energies of 22 transition metals missed by 0.4 eV per atom on average, and a compound carries its elements' errors in proportion.", "The states at the Fermi level are averaged over about 0.1 eV.", "The formation energy is relative to hcp Y (ferromagnetic in r²SCAN, unlike the real metal; the moments lower that metal by about 40 meV per Y atom), hcp Sc (ferromagnetic in r²SCAN, unlike the real metal; the moments lower that metal by about 40 meV per Sc atom), fcc Cu and diamond Si.", "Our list of phases has no other structure of this formula, so none was compared."], "values": {"formation_energy_eV_per_atom": -0.702, "energy_above_hull_meV_per_atom": 14, "cohesive_energy_eV_per_atom": 4.91, "band_gap_eV": 0.0, "states_at_fermi_level_per_eV_per_atom": 0.34, "unenhanced_sommerfeld_coefficient_mJ_per_K2_per_mol_of_atoms": 0.81, "density_g_per_cm3": 5.12, "volume_Å3_per_atom": 17.16, "magnetic_order": "none", "dimensions_of_bonding": 3, "is_polar": false, "nearest_neighbours_Å": {"Cu–Si": 2.36, "Sc–Cu": 2.82, "Y–Si": 3.03}, "neighbours": {"Y": "6 Si at 3.03 Å, 6 Cu at 3.10 Å and 2 Sc at 3.58 Å", "Sc": "6 Cu at 2.82 Å, 6 Si at 2.88 Å and 2 Y at 3.58 Å", "Cu": "3 Si at 2.36 Å, 3 Sc at 2.82 Å and 3 Y at 3.10 Å", "Si": "3 Cu at 2.36 Å, 3 Sc at 2.88 Å and 3 Y at 3.03 Å"}, "shortest_distances_of_other_pairs_Å": {"Cu–Cu": 3.91}, "lowest_mixture_of_other_formulas": [{"formula": "ScCuSi", "space_group": "P-62m", "share_of_atoms": 0.5, "formation_energy_eV_per_atom": -0.696, "structure_is_from": "the Materials Project"}, {"formula": "YCuSi", "space_group": "P6_3/mmc", "share_of_atoms": 0.5, "formation_energy_eV_per_atom": -0.736, "structure_is_from": "the Materials Project"}], "energy_above_that_mixture_meV_per_atom": 14}, "structure": {"cell": {"a": 4.076, "c": 7.153}, "sites": [["Y", "1a", 0, 0, 0], ["Sc", "1b", 0, 0, 0.5], ["Cu", "2d", "1/3", "2/3", 0.2816], ["Si", "2d", "1/3", "2/3", 0.7326]], "relaxed_in": "r²SCAN", "before_relaxation": {"source": "a calculated one from the Alexandria database", "space_group": "P-3m1", "cell": {"a": 4.124, "c": 7.035}, "sites": [["Y", "1a", 0, 0, 0], ["Sc", "1b", 0, 0, 0.5], ["Cu", "2d", "1/3", "2/3", 0.2856], ["Si", "2d", "1/3", "2/3", 0.7312]]}}, "notes_on_the_results": {"notes": ["No lower state came from starting with parallel or opposed spins."]}, "run_times": {"relaxation_and_ground_state": ["The learned potential PET-MAD, first guess at the structure, which DFT may not use (6 atoms): 13 s on 4 vCPUs (AMD EPYC).", "r²SCAN single point, 10 runs: from 5 s (6 atoms, 375 k-points, light settings) to 21 s (12 atoms, 225 k-points, spin-polarised, light settings) on 4 vCPUs (AMD EPYC), summing to 93 s.", "r²SCAN single point, 2 runs (12 atoms, spin-polarised, light settings): 12 s (250 k-points) and 15 s (288 k-points) on 16 vCPUs (AMD EPYC).", "r²SCAN relaxation (6 atoms, 450 k-points, 5 steps): 12 s on 4 vCPUs (AMD EPYC).", "r²SCAN single point with band energies (6 atoms, 450 k-points, bands at 257 k-points): 21 s on 4 vCPUs (AMD EPYC).", "Together these used 16 vCPU-minutes."]}}